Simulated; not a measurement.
{"formula": "NbPd9Cu2", "space_group": "P4/mmm", "property": "vacancy", "of": {"defect": "Nb vacancy", "charge": 0}, "method": {"name": "r²SCAN supercell, relaxed in a fixed cell", "program": "dft", "known_error": "In 25 pure metals the vacancy's energy was 0.3 eV from the measured one on average and up to 1.1 eV off; no alloy or metallic compound was checked, and of magnetic compounds only two oxides, whose O vacancies were 0.3 and 0.9 eV too high."}, "notes": ["It is in a supercell of 96 atoms that repeats every 11.0 Å.", "In the compound the chemical potential of Nb is at most its element's, and wherever it is lower, the vacancy costs less by as much."], "structure": {"cell": {"a": 3.899, "c": 11.508}, "sites": [["Nb", "1a", 0, 0, 0], ["Pd", "1c", 0.5, 0.5, 0], ["Pd", "2e", 0, 0.5, 0.5], ["Pd", "2h", 0.5, 0.5, 0.3336], ["Pd", "4i", 0, 0.5, 0.1675], ["Cu", "2g", 0, 0, 0.3396]], "relaxed_in": "r²SCAN", "starting_structure": "a calculated one from the Alexandria database"}, "values": {"formation_energy_with_its_atom_put_in_its_element_eV": 2.8, "the_same_with_no_atom_moved_eV": 2.85, "element_as": "bcc Nb (space group Im-3m)", "change_of_net_moment_muB": 0.0}, "ground_state": {"method": "r²SCAN", "program": "dft", "energy_above_hull_meV_per_atom": 47, "magnetic_order": "none"}, "notes_on_the_results": {"notes": ["Relaxing moves the nearest atoms: 12 Pd by under 0.01 Å on average.", "A learned potential (PET-OMat) gave DFT its first guess, and found no other low minimum by pushing the atoms around this vacancy."]}, "run_times": {"this_property": ["The learned potential PET-OMat, relaxations of a supercell with a vacancy (95 atoms, 1 defect position): 34 s on 16 vCPUs (AMD EPYC).", "r²SCAN relaxation in a fixed cell, 2 runs (3×3×3 k-mesh, 4 steps): 50 s (95 atoms) and 53 s (96 atoms) on 16 vCPUs (AMD EPYC).", "r²SCAN single point, 4 runs (95 atoms): from 49 s (3×3×3 k-mesh) to 2.5 min (96 k-points) on 16 vCPUs (AMD EPYC), summing to 7.0 min.", "r²SCAN single point, 2 runs (12 atoms): 13 s (216 k-points) and 28 s (768 k-points) on 4 vCPUs (Intel Xeon).", "Together these used 2.5 vCPU-hours.", "Its runs, timed or not, include those on the perfect crystal, but not any shared ones behind its element's energy."]}}